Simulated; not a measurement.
{"material": "amorphous SiZrO₄ on InGaSb₂", "family": "amorphous insulators on silicon, germanium and other cubic channels", "design": {"channel": "InGaSb2", "host": "Si", "guest": "Zr", "share": 0.5, "nitrogen": 0}, "what": "one cell of amorphous SiZrO₄", "formula": "Zr18O72Si18", "method": "Quenched from the melt with the learned potential PET-MAD, which also gave the vibrations, and relaxed with its cell in r²SCAN (our DFT code). The gap with vibrations is from one snapshot, so its difference from the gap at rest is noisy. A gap is at Γ. It passes over one filled level for every 20 anions, and up to as many empty ones that are spread over fewer than ten atoms. The optical permittivity is from r²SCAN in VASP.", "check_against_measurements": {"summary": "This method failed its check, against internal photoemission from one group on 12 channels and photoemission from seven groups on silicon. Between channels, a change in the insulator's conduction edge over the channel's valence edge was 0.68 eV off (root mean square), where 0.5 was allowed and predicting no change gives 0.70. A change of insulator was 0.69 eV off for electrons, against 0.64, and 0.87 for holes, against 0.92. Without silica, both were about twice as far off as predicting no change. Against internal photoemission, the conduction edges of insulators other than silica lay 0.5 eV too low on silicon, on average, and 0.5 eV too high on germanium. Barriers for holes were 0.7 eV too high on average, and Al₂O₃'s and HfO₂'s on silicon 0.9 to 2.3 eV too high. Nine of the alloy channels weren't compared, SiGe among them. The channel's gap, which the barrier for electrons subtracts, is unchecked, as are the density, the permittivity and the bonds.", "properties": {}}, "caveats": ["By our own rule, a cell is partly crystallised if its cations' strongest Bragg peak is over half a perfect crystal's. Glassy ones have 0.15 to 0.4 of it, and some lie between.", "The hybrid's gaps of these glasses can miss those of real films by about 2 eV either way. Silica's is 9.9 eV against a measured 8.9 (Afanas'ev and Stesmans, 2000)."], "quench_ps": 13.8, "partly_crystallised": false, "density_g_cm3": 3.383, "optical_permittivity_zz": 2.992, "gap_ev": {"r2scan": 4.615, "hse06": 5.742, "dielectric_dependent_pbe0": 7.359, "dielectric_dependent_pbe0_with_vibrations": 7.357}, "cations": {"Si": {"anions_around": 4.0, "median_bond_angstrom": 1.627}, "Zr": {"anions_around": 5.944, "median_bond_angstrom": 2.106}}, "largest_force_left_ev_angstrom": 0.033, "structure_from_learned_potential": {"lattice_angstrom": [[11.753, 0.0, 0.0], [0.0, 11.753, 0.0], [0.0, 0.0, 11.753]], "sites_fractional": [["Si", 0.3021, 0.5363, 0.2577], ["O", 0.523, 0.4355, 0.1415], ["O", 0.4523, 0.2717, 0.3076], ["Si", 0.1782, 0.2572, 0.769], ["O", 0.2987, 0.3829, 0.9873], ["O", 0.0497, 0.0308, 0.3545], ["O", 0.3677, 0.8623, 0.1682], ["Zr", 0.6445, 0.1276, 0.5831], ["O", 0.4531, 0.2431, 0.9744], ["O", 0.7186, 0.0108, 0.9486], ["O", 0.0038, 0.8192, 0.2677], ["O", 0.967, 0.8137, 0.6235], ["O", 0.7447, 0.1454, 0.4497], ["O", 0.4006, 0.6116, 0.1939], ["Zr", 0.1739, 0.1046, 0.241], ["Si", 0.0597, 0.7356, 0.6958], ["Zr", 0.8339, 0.9279, 0.6502], ["O", 0.654, 0.9365, 0.5618], ["Si", 0.0986, 0.5873, 0.5244], ["Zr", 0.3564, 0.188, 0.4402], ["O", 0.8432, 0.3062, 0.757], ["Si", 0.7156, 0.8843, 0.8972], ["Zr", 0.5812, 0.1209, 0.0004], ["O", 0.2302, 0.557, 0.5458], ["O", 0.1261, 0.3354, 0.6684], ["O", 0.5952, 0.8633, 0.8383], ["O", 0.5945, 0.6434, 0.0835], ["Zr", 0.8099, 0.1673, 0.8483], ["O", 0.0289, 0.7244, 0.8281], ["O", 0.0139, 0.6465, 0.1011], ["O", 0.9222, 0.4987, 0.2232], ["O", 0.917, 0.0079, 0.1658], ["Si", 0.3847, 0.3324, 0.892], ["Si", 0.4438, 0.885, 0.0565], ["O", 0.4456, 0.4958, 0.5888], ["Zr", 0.6288, 0.2201, 0.3197], ["O", 0.4931, 0.6792, 0.7755], ["O", 0.2333, 0.8683, 0.425], ["O", 0.6586, 0.2153, 0.8831], ["Zr", 0.9117, 0.1259, 0.3987], ["Si", 0.9454, 0.523, 0.0864], ["O", 0.6548, 0.7525, 0.4397], ["Si", 0.5312, 0.5655, 0.1796], ["Zr", 0.2997, 0.9015, 0.5992], ["Zr", 0.0537, 0.8812, 0.4525], ["Zr", 0.0217, 0.6428, 0.2787], ["O", 0.4692, 0.4265, 0.8435], ["Si", 0.3377, 0.4784, 0.5082], ["O", 0.6595, 0.2855, 0.6345], ["O", 0.9561, 0.2946, 0.3938], ["Zr", 0.4116, 0.3067, 0.1443], ["Zr", 0.8484, 0.434, 0.3921], ["Si", 0.0598, 0.0774, 0.6496], ["O", 0.9836, 0.8525, 0.036], ["Zr", 0.5321, 0.5249, 0.7289], ["O", 0.5303, 0.1625, 0.4634], ["O", 0.3968, 0.8824, 0.7372], ["O", 0.8266, 0.4167, 0.5565], ["O", 0.1843, 0.7815, 0.6621], ["O", 0.0384, 0.1975, 0.1566], ["O", 0.4501, 0.0128, 0.0079], ["O", 0.295, 0.3454, 0.5092], ["O", 0.0434, 0.4839, 0.4485], ["O", 0.0409, 0.6068, 0.6459], ["O", 0.4146, 0.7999, 0.9514], ["O", 0.1182, 0.2632, 0.8928], ["O", 0.5761, 0.8658, 0.102], ["O", 0.8946, 0.9685, 0.4913], ["O", 0.8236, 0.6152, 0.3779], ["O", 0.2768, 0.414, 0.1999], ["Zr", 0.149, 0.3134, 0.0481], ["O", 0.8191, 0.8453, 0.8137], ["O", 0.952, 0.0372, 0.7253], ["O", 0.5494, 0.9335, 0.3498], ["O", 0.2626, 0.203, 0.1306], ["O", 0.3424, 0.0626, 0.5526], ["O", 0.0129, 0.1686, 0.5539], ["O", 0.4445, 0.8366, 0.5009], ["O", 0.7355, 0.753, 0.2231], ["O", 0.8233, 0.1774, 0.2442], ["O", 0.1238, 0.977, 0.5804], ["O", 0.7467, 0.7873, 0.9989], ["O", 0.6072, 0.5875, 0.2952], ["O", 0.3146, 0.2773, 0.7866], ["O", 0.364, 0.5165, 0.3798], ["O", 0.7047, 0.3644, 0.343], ["Si", 0.5794, 0.8662, 0.4672], ["Si", 0.6616, 0.7602, 0.107], ["O", 0.8536, 0.5682, 0.9955], ["O", 0.1829, 0.6044, 0.2673], ["O", 0.1844, 0.2135, 0.3859], ["O", 0.3324, 0.0629, 0.3117], ["Si", 0.4692, 0.8055, 0.8234], ["O", 0.0665, 0.6989, 0.4452], ["Si", 0.706, 0.6754, 0.3371], ["Si", 0.7601, 0.3763, 0.6709], ["Zr", 0.9212, 0.7259, 0.9527], ["Si", 0.9077, 0.1442, 0.1373], ["O", 0.1608, 0.1268, 0.7271], ["O", 0.6951, 0.4869, 0.7224], ["O", 0.1394, 0.9623, 0.1565], ["O", 0.5853, 0.1869, 0.1548], ["Si", 0.0134, 0.9089, 0.1565], ["O", 0.742, 0.0641, 0.7151], ["O", 0.8705, 0.1767, 0.0105], ["Zr", 0.3776, 0.9019, 0.3307], ["Zr", 0.102, 0.3152, 0.4995], ["O", 0.0264, 0.4247, 0.043]]}, "structure_after_r2scan": {"lattice_angstrom": [[11.404, 0.028, -0.149], [0.028, 12.053, 0.343], [-0.149, 0.343, 11.796]], "sites_fractional": [["Si", 0.3037, 0.5414, 0.2594], ["O", 0.5268, 0.4458, 0.1453], ["O", 0.4564, 0.2758, 0.3079], ["Si", 0.1712, 0.2541, 0.7684], ["O", 0.2853, 0.3859, 0.9817], ["O", 0.0458, 0.0313, 0.3522], ["O", 0.3654, 0.8661, 0.1675], ["Zr", 0.6366, 0.1242, 0.585], ["O", 0.449, 0.251, 0.9844], ["O", 0.716, 0.0096, 0.9461], ["O", 0.007, 0.8224, 0.2656], ["O", 0.9648, 0.8081, 0.6214], ["O", 0.7516, 0.1521, 0.4637], ["O", 0.4034, 0.6182, 0.1958], ["Zr", 0.1712, 0.1097, 0.2436], ["Si", 0.065, 0.7297, 0.6921], ["Zr", 0.8356, 0.9258, 0.6507], ["O", 0.6619, 0.9313, 0.5594], ["Si", 0.0955, 0.5842, 0.5266], ["Zr", 0.3607, 0.1875, 0.4374], ["O", 0.8335, 0.2909, 0.7456], ["Si", 0.7204, 0.8863, 0.9024], ["Zr", 0.5739, 0.1214, 0.0022], ["O", 0.2303, 0.5463, 0.5464], ["O", 0.1203, 0.3323, 0.6626], ["O", 0.5992, 0.8554, 0.8432], ["O", 0.6045, 0.65, 0.091], ["Zr", 0.7987, 0.1591, 0.8467], ["O", 0.0437, 0.7245, 0.826], ["O", 0.0175, 0.6513, 0.1041], ["O", 0.9127, 0.5094, 0.221], ["O", 0.9134, 0.003, 0.1479], ["Si", 0.3772, 0.3361, 0.8946], ["Si", 0.4413, 0.8851, 0.0549], ["O", 0.4496, 0.4935, 0.5933], ["Zr", 0.6359, 0.2121, 0.3143], ["O", 0.4918, 0.6786, 0.7845], ["O", 0.2335, 0.8767, 0.4239], ["O", 0.6403, 0.2041, 0.8678], ["Zr", 0.9153, 0.1291, 0.4066], ["Si", 0.9445, 0.5336, 0.0866], ["O", 0.6603, 0.748, 0.447], ["Si", 0.5368, 0.5703, 0.1846], ["Zr", 0.3063, 0.9037, 0.5976], ["Zr", 0.0554, 0.8793, 0.4556], ["Zr", 0.0153, 0.6486, 0.2821], ["O", 0.4629, 0.4303, 0.8463], ["Si", 0.341, 0.4731, 0.5091], ["O", 0.6388, 0.2798, 0.625], ["O", 0.9561, 0.2993, 0.3887], ["Zr", 0.4095, 0.3214, 0.147], ["Zr", 0.8436, 0.4335, 0.3854], ["Si", 0.0668, 0.0737, 0.6501], ["O", 0.005, 0.8563, 0.0325], ["Zr", 0.5309, 0.5295, 0.7339], ["O", 0.5351, 0.1365, 0.4453], ["O", 0.3946, 0.8792, 0.7421], ["O", 0.8102, 0.4093, 0.5467], ["O", 0.1888, 0.7761, 0.6465], ["O", 0.0281, 0.1948, 0.1492], ["O", 0.4448, 0.0112, 0.0004], ["O", 0.3005, 0.3421, 0.5075], ["O", 0.0368, 0.4859, 0.4522], ["O", 0.0437, 0.604, 0.649], ["O", 0.413, 0.7989, 0.9568], ["O", 0.1016, 0.2607, 0.8862], ["O", 0.5781, 0.867, 0.1018], ["O", 0.8989, 0.9712, 0.4943], ["O", 0.8338, 0.6155, 0.3836], ["O", 0.2813, 0.4265, 0.1991], ["Zr", 0.1338, 0.3124, 0.0388], ["O", 0.827, 0.8498, 0.8219], ["O", 0.9563, 0.0299, 0.7216], ["O", 0.5566, 0.9254, 0.3434], ["O", 0.2558, 0.2186, 0.1369], ["O", 0.3531, 0.0654, 0.5586], ["O", 0.0207, 0.1676, 0.5522], ["O", 0.4493, 0.8401, 0.5025], ["O", 0.7407, 0.7582, 0.2333], ["O", 0.8204, 0.1604, 0.2486], ["O", 0.1296, 0.977, 0.5832], ["O", 0.7593, 0.796, 0.0107], ["O", 0.6135, 0.5883, 0.3034], ["O", 0.31, 0.2778, 0.7922], ["O", 0.3701, 0.5151, 0.382], ["O", 0.7067, 0.3571, 0.326], ["Si", 0.5872, 0.863, 0.4666], ["Si", 0.6688, 0.7654, 0.1134], ["O", 0.8574, 0.5839, 0.987], ["O", 0.1808, 0.605, 0.2745], ["O", 0.1843, 0.2131, 0.3853], ["O", 0.336, 0.0664, 0.3126], ["Si", 0.4697, 0.8001, 0.8307], ["O", 0.0668, 0.6984, 0.4464], ["Si", 0.7111, 0.6768, 0.3457], ["Si", 0.7452, 0.3651, 0.6608], ["Zr", 0.9353, 0.7364, 0.9505], ["Si", 0.8968, 0.1371, 0.1353], ["O", 0.1641, 0.1263, 0.7314], ["O", 0.6904, 0.4726, 0.7183], ["O", 0.1449, 0.9726, 0.1622], ["O", 0.5844, 0.1796, 0.1552], ["Si", 0.0195, 0.9118, 0.1524], ["O", 0.7377, 0.0556, 0.7152], ["O", 0.8431, 0.1807, 0.0139], ["Zr", 0.3793, 0.9068, 0.3263], ["Zr", 0.1046, 0.3173, 0.4953], ["O", 0.023, 0.4332, 0.0494]]}, "run_times": ["r²SCAN and HSE06 on the channel's crystal in our DFT code (8 atoms): 296 s on 16 vCPUs (Intel Xeon).", "melt, quench and vibrations of the glass with PET-MAD, 6 runs (108 atoms): 3,154 to 3,234 s each on 4 vCPUs (AMD EPYC).", "r²SCAN relaxation of the glass in our DFT code, 6 runs (108 atoms): 109 to 678 s each on 16 vCPUs (AMD EPYC, Intel Xeon).", "levels of the glass in our DFT code, once with HSE06 and twice with dielectric-dependent PBE0, 6 runs (108 atoms): 219 to 726 s each on 16 vCPUs (AMD EPYC, Intel Xeon).", "melt and quench of the insulator on the channel with PET-MAD, 10 runs (274 atoms): 768 to 1,519 s each on 16 vCPUs (AMD EPYC, Intel Xeon).", "r²SCAN relaxation of the stack in our DFT code, 10 runs (274 atoms): 313 to 685 s each on 16 vCPUs (AMD EPYC, Intel Xeon)."]}